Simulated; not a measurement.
{"property": "core-level binding energies and their shifts (XPS)", "surface": "bare AlN(10-10)", "species": "EtOH (ethanol), after a reaction on the surface. It is split into C2H5O (bonded to the surface's Al) and H (bonded to the surface's N). Within the adsorbate 1 O–H bond opened.", "structure_from": "r²SCAN+rVV10 in our DFT code relaxed it, after a search with a learned potential. That search was for the whole adsorbate and met this product on the way, so other products may lie lower, and the barrier to it wasn't calculated. In that functional it lies at -3.30 eV from the clean slab and the free adsorbate.", "series": ["Core levels of the products of the adsorption of water and the alcohols, ROH, on bare AlN(10-10), changing the group R", "Core levels of the products of the adsorption of ethyl compounds, EtX, on bare AlN(10-10), changing the head group X", "Core levels of the products of the adsorption of EtOH on the bare nonpolar faces of hexagonal semiconductors, changing the compound", "Core levels of the products of the adsorption of EtOH on AlN(10-10), changing how the surface is ended"], "slab": "The slab was cut from the bulk crystal, with 4 bilayers and a bare, relaxed back. The lowest 2 are held. Here its cell has 48 Al, 48 N, 2 C, O and 6 H in all, on 0.93 nm², which makes 1.08 of the added species per nm².", "definition": "A binding energy is the energy that takes one electron out of that atom's core shell, with the other electrons relaxed and the nuclei held, as in the main line of an X-ray photoelectron spectrum (XPS). It counts from the clean face's vacuum level, with the substrate's own lines held where they are on the clean face, as spectra are aligned in practice. A measured spectrum counts from the sample's Fermi level, and so lies several eV lower, so it's the distances between the lines here, the substrate's included, that compare with one. A shift is this line less the other, so that a positive one is a higher binding energy. Its initial-state part is the change in the depth of the shell's Kohn–Sham level without a hole, and its final-state part is the rest, which is negative where the hole is better screened. Satellites, multiplets and vibrations are left out.", "method": "Plane-wave PAW DFT in VASP 6.6.1, in r²SCAN, HSE06 and PBEsol, all on that one structure, with a cutoff of 450 eV, real-space projectors, Gaussian smearing of 0.05 eV, the Γ point, and the Coulomb kernel cut off across the vacuum. The PAW files are Al_GW, N_GW, C, O and H. Each energy is the difference of two self-consistent total energies, with and without the hole (ΔSCF). The hole is spherical and has no spin, and the rest of the core is frozen. The runs have no spin. The electron leaves the slab. Our own classical correction turns the thin slab, with a hole in every cell, into a thick solid with one hole. It treats the hole as a charge in a layered dielectric (after Komsa and Pasquarello, Phys. Rev. Lett. 110, 095505, 2013), whose permittivity is the slab's own answer to a field in r²SCAN. With a hole the bands' fillings are held, with few or no empty bands, so VASP's warnings of too few bands and of their order are expected. The energy is minimised until a step gains under 3 meV, or for at most 16 steps (twice, if those still gain over 30), in PBEsol from the ground state's orbitals, and then in each other functional from the last one's. That aims at the state which grows out of the ground state, though where the hole pulls an empty level down, electrons can drift into it. Charges are Bader's, from critic2, and count the hole's own. They're only a rough guide to a shift, since a hole makes its atom's basin swell, and the border between two atoms of one element moves easily. So a species' gain of Bader electrons overstates what the hole draws from the slab, most of all where its atom is bonded to the surface. A bond here is a distance within about 0.4 Å of the sum of two covalent radii.", "scale": "The calculation gives only differences, so each functional is made to match one measured line of each element, which no shift depends on: O 1s at 539.9 eV in H2O gas (as given by Ozaki et al., 2016); C 1s at 290.84 eV in CH4 gas (as given by Wang and Chong, 2025); Al 2p3/2 at 72.7 eV from the Fermi level in aluminium (as given by Preobrajenski et al., 2021), with HSE06 made to match r²SCAN on AlCl3 gas instead; N 1s at 405.52 eV in NH3 gas (as given by Jana and Herbert, 2023). ", "known_errors": "Our lab check was on OH, water and small molecules on oxides, half of them on TiO₂. r²SCAN missed 14 measured shifts between two lines of one element in one sample by 0.30 eV on average, or 11% of their mean size (HSE06 by 0.31 eV and PBEsol by 0.29 eV), and by 1.1 at most, and had the right sign in 14 of the 14 of 0.2 eV or more. It missed 4 distances between lines of unlike elements by 0.34 eV on average, or 0.16% (HSE06 by 0.26 eV and PBEsol by 0.53 eV), and by 0.5 at most. That met our own marks. It had no case like this one, with such a species on this sort of substrate, so these values' errors may be larger. The scale of Al is set in a metallic crystal, and carries over to other materials less well. On such scales r²SCAN's binding energies of gases were off from measurements by -0.1 to +0.1 eV for Sn, -1.2 to -0.3 eV for Ti, -1.1 to -0.3 eV for Cr, +0.3 to +0.4 eV for Fe and +0.2 to +0.9 eV for Co (at most 0.3%), and no other element was tested. A distance between such a line and another element's has that error too, and shifts between like compounds should be surer. On the molecules by which we chose the PAW files, r²SCAN's shifts differed on average from those of all-electron PySCF, whose whole core relaxes, by 0.03 eV for O (2%; 8 molecules; 0.05 eV in the final-state part alone), 0.05 eV for C (1%; 10 molecules; 0.03 eV in the final-state part alone), 0.15 eV for Al (6%; 6 molecules; 0.09 eV in the final-state part alone) and 0.04 eV for N (1%; 8 molecules; 0.02 eV in the final-state part alone). In tests on a few insulators and semiconductors, a line moved by 0.03 eV on average and 0.16 at most with the holes twice as far apart, at the same coverage (21 holes, in PBEsol); by 0.03 eV on average and 0.10 at most with a thicker slab (9 holes, in PBEsol); by 0.01 eV on average and 0.08 at most with a finer k-mesh (15 holes, in PBEsol); by 0.03 eV on average and 0.13 at most with a cutoff of 600 eV and exact projectors (9 holes, in r²SCAN). Between our thin slabs of one compound, the distance of the substrate's own lines from each other varies by up to about 0.4 eV (0.7 in SrTiO₃). No shift of a surface species from a free molecule was checked against measurements, and such a one also has the error of the face's vacuum level. The lines are for this coverage, and include the field of the species in the other cells. In three PBEsol tests outside metals, a quarter of the coverage moved a line by 0.14 to 0.37 eV, or 14 to 27% of the species' change to the vacuum level. A line also depends on its structure: bonds 0.02 Å shorter moved one molecule's Hf 4f by 0.22 eV.", "substrate": {"about": "Its own lines are of a hole on one atom near the clean slab's middle, which is only 4 Å under its outermost atoms, moved by their initial-state shifts to the mean of that element's atoms there.", "binding_energy_eV": {"Al 2p3/2": {"r²SCAN": 77.53, "HSE06": 77.4, "PBEsol": 77.48}, "N 1s": {"r²SCAN": 401.11, "HSE06": 401.12, "PBEsol": 401.35}}, "electronic_permittivity_in_the_slab's_middle_in_r²SCAN": 4.4, "change_of_the_vacuum_level_from_the_clean_face's_in_r²SCAN_eV": -0.2}, "lines": [{"line": "O 1s", "atom": "O1", "which_is": "O in C2H5O, bonded to C, and to Al of the surface", "atoms_like_it_with_itself": 1, "bond_lengths_ang": {"C": [1.4], "surface Al": [1.72]}, "height_over_the_clean_face's_outermost_heavy_atom_ang": 1.8, "binding_energy_eV": {"r²SCAN": 535.57, "HSE06": 535.48, "PBEsol": 535.71}, "shifts": [{"from": "free EtOH's O bonded to H and C", "eV": {"r²SCAN": -3.19, "HSE06": -3.28, "PBEsol": -3.13}, "initial-state_part_in_r²SCAN_eV": -1.07, "final-state_part_in_r²SCAN_eV": -2.12}], "in_r²SCAN": {"bader_charge_without_and_with_the_hole_e": [-1.41, -0.78], "species'_gain_of_bader_electrons_with_the_hole": 0.16, "correction_for_the_hole's_images_already_included_eV": 3.68}}, {"line": "C 1s", "atom": "C2", "which_is": "C in C2H5O, bonded to 2 H, O and C", "atoms_like_it_with_itself": 1, "bond_lengths_ang": {"H": [1.1, 1.1], "O": [1.4], "C": [1.53]}, "height_over_the_clean_face's_outermost_heavy_atom_ang": 2.6, "binding_energy_eV": {"r²SCAN": 290.89, "HSE06": 290.88, "PBEsol": 290.88}, "shifts": [{"from": "free EtOH's C bonded to 2 H, O and C", "eV": {"r²SCAN": -1.45, "HSE06": -1.5, "PBEsol": -1.47}, "initial-state_part_in_r²SCAN_eV": 0.02, "final-state_part_in_r²SCAN_eV": -1.47}], "in_r²SCAN": {"bader_charge_without_and_with_the_hole_e": [0.61, -0.51], "species'_gain_of_bader_electrons_with_the_hole": 0.14, "correction_for_the_hole's_images_already_included_eV": 3.83}}, {"line": "C 1s", "atom": "C3", "which_is": "C in C2H5O, bonded to 3 H and C", "atoms_like_it_with_itself": 1, "bond_lengths_ang": {"H": [1.09, 1.1, 1.11], "C": [1.53]}, "height_over_the_clean_face's_outermost_heavy_atom_ang": 2.4, "binding_energy_eV": {"r²SCAN": 289.75, "HSE06": 289.75, "PBEsol": 289.74}, "shifts": [{"from": "free EtOH's C bonded to 3 H and C", "eV": {"r²SCAN": -0.98, "HSE06": -1.0, "PBEsol": -1.02}, "initial-state_part_in_r²SCAN_eV": 0.81, "final-state_part_in_r²SCAN_eV": -1.79}], "in_r²SCAN": {"bader_charge_without_and_with_the_hole_e": [-0.09, -1.16], "species'_gain_of_bader_electrons_with_the_hole": 0.16, "correction_for_the_hole's_images_already_included_eV": 3.75}}, {"line": "Al 2p3/2", "atom": "Al4", "which_is": "surface Al bonded to 3 N, and to O of the species", "atoms_like_it_with_itself": 1, "bond_lengths_ang": {"N": [1.88, 1.89, 1.92], "species O": [1.72]}, "height_over_the_clean_face's_outermost_heavy_atom_ang": 0.1, "binding_energy_eV": {"r²SCAN": 77.91, "HSE06": 77.8, "PBEsol": 77.82}, "shifts": [{"from": "the substrate's own line", "eV": {"r²SCAN": 0.37, "HSE06": 0.39, "PBEsol": 0.34}, "initial-state_part_in_r²SCAN_eV": 0.03, "final-state_part_in_r²SCAN_eV": 0.34}], "in_r²SCAN": {"bader_charge_without_and_with_the_hole_e": [2.43, 2.78], "correction_for_the_hole's_images_already_included_eV": 3.36}}, {"line": "N 1s", "atom": "N5", "which_is": "surface N bonded to H and 3 Al", "atoms_like_it_with_itself": 1, "bond_lengths_ang": {"H": [1.02], "Al": [1.87, 1.88, 1.92]}, "height_over_the_clean_face's_outermost_heavy_atom_ang": 0.0, "binding_energy_eV": {"r²SCAN": 402.18, "HSE06": 402.19, "PBEsol": 402.34}, "shifts": [{"from": "the substrate's own line", "eV": {"r²SCAN": 1.08, "HSE06": 1.07, "PBEsol": 0.98}, "initial-state_part_in_r²SCAN_eV": 0.31, "final-state_part_in_r²SCAN_eV": 0.77}], "in_r²SCAN": {"bader_charge_without_and_with_the_hole_e": [-2.04, -1.6], "correction_for_the_hole's_images_already_included_eV": 3.32}}], "agreement_of_the_functionals": {"shifts_whose_sign_they_agree_on": 5, "shifts_whose_sign_they_disagree_on": 0, "their_mean_span": "0.08 eV, or 6% of the shifts' mean size"}, "clean_face's_top_atoms'_binding_energies_in_r²SCAN_eV": ["N bonded to 3 Al, 0.0 Å deep: 400.17", "Al bonded to 3 N, 0.2 Å deep: 78.31", "Al bonded to 4 N, 0.8 Å deep: 77.14", "N bonded to 4 Al, 0.8 Å deep: 401.69"], "structure": {"about": "In Å, with z along the outward normal. The atoms with lines are numbered, and the rest of the species and the slab's nearest atoms follow.", "cell_ang": [[10.556, 0.0, 0.0], [-4.685, 8.773, 0.0], [0.0, 0.0, 23.0]], "atoms": ["O1 0.00 0.00 0.00", "C2 1.11 -0.27 0.80", "C3 2.25 0.73 0.58", "Al4 -0.24 0.14 -1.70", "N5 -1.17 1.82 -1.80", "H 1.86 1.75 0.51", "H 2.86 0.42 -0.29", "H 2.98 0.72 1.40", "H 1.49 -1.28 0.62", "H 0.81 -0.21 1.85", "H -1.26 2.03 -0.81", "Al -2.85 1.59 -2.60", "Al -0.03 3.08 -2.61", "N 1.37 0.37 -2.65", "N -1.35 -1.07 -2.62", "Al 2.38 1.71 -1.90", "N -6.64 -1.11 -1.80", "N -9.38 -2.55 -1.82", "N 1.56 3.29 -1.78", "Al -8.29 -1.29 -2.58", "N 4.10 1.82 -2.60", "Al -11.04 -2.76 -2.55", "N -2.53 1.11 -4.42", "N -9.57 -5.50 -2.63", "N -6.84 -4.04 -2.64", "N 0.18 2.57 -4.43", "N -3.90 0.36 -1.78", "Al -5.55 0.15 -2.54", "Al 1.08 0.89 -4.44", "Al -3.06 -1.18 -1.98", "Al -1.63 -0.55 -4.44", "Al -8.57 -4.08 -2.04", "Al -1.45 2.36 -5.31"]}, "run_times": ["the ground state of a slab in VASP, in PBEsol and then r²SCAN and then HSE06, with its answer to a field (105 atoms): 675 s on 16 vCPUs (AMD EPYC).", "a core hole of a slab in VASP, in PBEsol and then r²SCAN and then HSE06, 5 runs (105 atoms): 222 to 362 s each on 16 vCPUs (AMD EPYC, Intel Xeon)."]}